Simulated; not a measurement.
{"formula": "Ca5GeBr12", "space_group": "C2/m", "property": "lattice thermal conductivity", "of": {"temperature_K": 300}, "method": {"name": "the phonons' Boltzmann equation with three-phonon, four-phonon and isotope scattering, and wave-like tunnelling between branches, on forces from r²SCAN+rVV10", "program": "The DFT code, phono3py 4.13 and FourPhonon 1.3, with our own scripts for the force constants", "known_error": "In our test of r²SCAN+rVV10 near 300 K on 14 crystals of layers or chains, and none of molecules, it was typically a factor of 1.4 from the measured value, and mostly too high."}, "notes": ["The crystal is taken as perfectly ordered, and any mixing of its elements on one kind of site, as in a solid solution, would usually lower the conductivity, and greatly if their masses differ widely.", "The conductivity is a mean over directions, for the perfect lattice as it is at 0 K, whether or not that survives to this temperature.", "The force constants were fitted to the forces in 78 randomly displaced supercells, with Born charges found by perturbation theory with r²SCAN.", "Across weak bonds the value is the least sure: in three layered crystals, other random supercells moved it by 11 to 24%, and the ratio of the best direction to the worst by up to 37%.", "The strongest bonds set the cubic forces' share, which says little of a loosely held atom.", "The carriers' medians are weighted by the heat that each mode carries, and that of the free path needn't be the product of the other two. These medians follow whichever modes still carry the heat, so more scattering can raise them.", "The carriers' speed along a direction is only its part that way, and the figures that name no direction are of the mean.", "Branches are counted from the lowest at each wavevector.", "The phonons' mesh has 350 wavevectors, and a listed mode's share of the heat is that of all its equivalent wavevectors together. The modes nearest Γ also stand for the longer waves that the mesh misses, so their shares, and those of the lowest frequencies, depend on the mesh. The four-phonon rates are sampled at random, so the lifetime and share of a mode that is scattered mostly that way can be far off.", "Tunnelling between branches is in the conductivity, and is left out of the shares of the heat and of the medians.", "This cell is nearly made up of copies of a smaller one, whose branches it folds together, so tunnelling's share isn't settled. In our test, on structures that a learned potential relaxed and with its forces, practically pure MgO, Si and AlN in cells of 16 to 64 atoms got 11 to 25% less conductivity than in their own cells, and up to 22% of it counted as tunnelling, against under 1%.", "An element's sites are numbered in the order in which the structure lists them.", "Wavevectors q are in the reciprocal axes of the conventional cell.", "The remaining notes are on the crystal's structure and ground state.", "The gap of a halide in r²SCAN+rVV10 is typically 25 to 35% too narrow, by our tests."], "values": {"conductivity_W_per_m_K": 1.6, "conductivity_by_axis_W_per_m_K": {"a": 2.3, "b": 2.2, "c": 0.54}, "principal_conductivities_W_per_m_K": [0.48, 2.2, 2.3], "isotopically_pure_conductivity_W_per_m_K": 1.7, "conductivity_in_100_nm_grains_W_per_m_K": 1.3, "conductivity_by_axis_within_one_100_nm_grain_W_per_m_K": {"a": 1.9, "b": 1.8, "c": 0.41}, "frequency_below_which_heat_is_carried_in_100_nm_grains_cm-1": {"50%": 44, "90%": 89}, "percent_of_heat_by_the_lowest_three_branches_in_100_nm_grains": 32, "lattice_thermal_diffusivity_mm2_per_s": 1.3, "isochoric_heat_capacity_MJ_per_m3_K": 1.26, "heat_carriers": {"median_free_path_nm": 15, "median_speed_km_per_s": 1.7, "median_lifetime_ps": 8.4, "percent_of_heat_capacity_that_carries_half_the_heat": 2.5}, "heat_carriers_along_the_best_direction": {"median_speed_km_per_s": 1.5, "median_lifetime_ps": 7.1, "percent_of_heat_capacity_that_carries_half_the_heat": 1.8}, "heat_carriers_along_the_worst_direction": {"median_speed_km_per_s": 1.1, "median_lifetime_ps": 20, "percent_of_heat_capacity_that_carries_half_the_heat": 0.24}, "frequency_below_which_heat_is_carried_cm-1": {"50%": 35, "90%": 80}, "percent_of_heat_by_frequency_cm-1": {"0 to 20": 21, "20 to 40": 33, "40 to 60": 21, "60 to 80": 14, "80 to 100": 4, "100 to 120": 2, "over 120": 5}, "percent_of_heat_by_branch": {"1": 11, "2": 16, "3": 14, "4": 8, "5": 6, "6": 2, "7 to 54": 43}, "modes_that_carry_the_most_heat": [{"branch": 3, "at": "q = (0, 1/5, 0)", "equivalent_wavevectors": 2, "frequency_cm-1": 18, "speed_km_per_s": 3.3, "lifetime_ps": 44, "percent_of_heat": 2.4}, {"branch": 3, "at": "q = (1/7, 0, 0)", "equivalent_wavevectors": 2, "frequency_cm-1": 22, "speed_km_per_s": 3.3, "lifetime_ps": 25, "percent_of_heat": 1.8}, {"branch": 3, "at": "q = (0, 1/5, 1/5)", "equivalent_wavevectors": 4, "frequency_cm-1": 20, "speed_km_per_s": 3.0, "lifetime_ps": 23, "percent_of_heat": 1.8}, {"branch": 2, "at": "q = (0, 1/5, 0)", "equivalent_wavevectors": 2, "frequency_cm-1": 11, "speed_km_per_s": 2.0, "lifetime_ps": 86, "percent_of_heat": 1.7}, {"branch": 3, "at": "q = (0, 0, 1/5)", "equivalent_wavevectors": 2, "frequency_cm-1": 12, "speed_km_per_s": 2.3, "lifetime_ps": 65, "percent_of_heat": 1.6}, {"branch": 2, "at": "q = (1/7, 0, 0)", "equivalent_wavevectors": 2, "frequency_cm-1": 13, "speed_km_per_s": 1.9, "lifetime_ps": 65, "percent_of_heat": 1.6}, {"branch": 3, "at": "q = (1/7, 0, −1/5)", "equivalent_wavevectors": 2, "frequency_cm-1": 23, "speed_km_per_s": 3.1, "lifetime_ps": 27, "percent_of_heat": 1.5}, {"branch": 4, "at": "q = (1/7, 1/5, 0)", "equivalent_wavevectors": 4, "frequency_cm-1": 28, "speed_km_per_s": 2.9, "lifetime_ps": 17, "percent_of_heat": 1.4}], "heat_capacity_weighted_anharmonic_linewidth_percent_of_frequency": 3.1, "cubic_forces_at_classical_thermal_displacements_percent_of_harmonic": 24, "four_phonon_percent_of_heat_carrying_phonons_scattering": 16, "tunnelling_percent_of_conductivity": null}, "structure": {"cell": {"a": 7.259, "b": 12.573, "c": 12.726, "beta": 100.96}, "sites": [["Ca", "2a", 0, 0, 0], ["Ca", "4g", 0, 0.3334, 0], ["Ca", "4h", 0, 0.1667, 0.5], ["Ge", "2d", 0, 0.5, 0.5], ["Br", "4i", 0.2156, 0, 0.6239], ["Br", "4i", 0.375, 0, 0.1256], ["Br", "8j", 0.2041, 0.3372, 0.6239], ["Br", "8j", 0.1245, 0.1668, 0.8737]], "relaxed_in": "r²SCAN+rVV10", "starting_structure": "a calculated one from the Alexandria database"}, "ground_state": {"method": "r²SCAN+rVV10", "program": "dft", "energy_above_hull_meV_per_atom": 3, "magnetic_order": "none"}, "notes_on_the_results": {"notes": ["The direction of the lowest principal value lies along the normal to a and b.", "The conductivity would be 21% higher without four-phonon scattering, and 3% lower in the relaxation-time approximation.", "Our own correction for the longest sound waves, which phono3py's mesh samples poorly, gives 9% of the conductivity.", "The grains' walls are taken to scatter every phonon. The conductivity in grains includes 0.21 W/(m K) of tunnelling, which was calculated again with the walls' scattering added to the modes' widths. The values by axis within one grain include tunnelling.", "Tunnelling isn't calculated again for the mean values without four-phonon scattering and with one isotope of each element, but is held at 0.21 W/(m K).", "By the fitted force constants, the lowest optical mode at Γ is 22 cm⁻¹, moving the atoms mostly along a, with 77% of its kinetic energy on Br (27% on Br4 and 25% on Br3) and 17% on Ca; and the lowest mode of the waves that double the cell, at q = (0, 0, 1/2), is 15 cm⁻¹, moving the atoms mostly along a, with 75% of its kinetic energy on Br (51% on Br3 and 24% on Br1), 13% on Ca (13% on Ca3) and 12% on Ge. Under 40 cm⁻¹ the fit can be off by tens of cm⁻¹, and can hide a weak instability. A mode can be low because its atoms are heavy, so these shares needn't show which atom is held most loosely.", "A separate calculation of its harmonic spectrum, by frozen waves, found no imaginary mode at its own wavevectors."]}, "run_times": {"this_property": ["Drawing of randomly displaced supercells: 2 s on 4 vCPUs (Intel Xeon).", "r²SCAN+rVV10 single point, 76 runs: from 7 s to 47 s (both of those: 90 atoms, 1 k-point) on 16 vCPUs, summing to 20 min.", "r²SCAN+rVV10 single point, 6 runs (54 atoms, 1 k-point): 16 to 25 s each on 4 vCPUs (Intel Xeon), summing to 2.0 min.", "r²SCAN DFPT permittivity and Born charges with their ground state (18 atoms, 24 k-points, further k-points of its own for the field's response): 18 s on 16 vCPUs (AMD EPYC).", "phono3py and FourPhonon, phonon Boltzmann transport with three-phonon scattering and randomly sampled four-phonon processes, after a fit of force constants to given forces (18 atoms, 350 three-phonon q-points): 4.7 min on 16 vCPUs (Intel Xeon).", "Together these used 6.9 vCPU-hours."]}}